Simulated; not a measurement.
{"formula": "Au8ZnAl2", "space_group": "P-1", "property": "Mössbauer parameters", "of": {"nucleus": "197Au"}, "method": {"name": "r²SCAN", "program": "dft", "known_error": "Those of linear gold(I) were 11 to 38% too small, and those of square-planar gold(III) up to 1.9 mm/s off, most of all where the measured one is near zero."}, "notes": ["Spin–orbit coupling is left out, which can move the gradients at and beside Au. In our tests it moved some heavy elements' by next to nothing, and Bi's in Bi₂Se₃ by over half.", "Where the asymmetry is near 1, the signs and Vzz's axis say little."], "caution": "Some of these results are doubtful; see the notes after them.", "values": {"sites": {"Au1": {"isomer_shift_mm_per_s": null, "quadrupole_splitting_mm_per_s": 1.84, "Vzz_1e21_V_per_m2": 15.0, "asymmetry": 0.99}, "Au2": {"isomer_shift_mm_per_s": null, "quadrupole_splitting_mm_per_s": -1.22, "Vzz_1e21_V_per_m2": -10.5, "asymmetry": 0.76, "Vzz_axis": "at 50° to its shortest bond (to Al)"}, "Au3": {"isomer_shift_mm_per_s": null, "quadrupole_splitting_mm_per_s": 1.0, "Vzz_1e21_V_per_m2": 9.21, "asymmetry": 0.41, "Vzz_axis": "at 58° to its shortest bond (to Al)"}, "Au4": {"isomer_shift_mm_per_s": null, "quadrupole_splitting_mm_per_s": -0.85, "Vzz_1e21_V_per_m2": -8.0, "asymmetry": 0.17, "Vzz_axis": "at 52° to its shortest bond (to Al)"}}}, "structure": {"cell": {"a": 4.827, "b": 5.985, "c": 7.423, "alpha": 109.05, "beta": 107.32, "gamma": 96.23}, "sites": [["Au", "2i", 0.1764, 0.9575, 0.374], ["Au", "2i", 0.216, 0.4448, 0.3364], ["Au", "2i", 0.2921, 0.648, 0.038], ["Au", "2i", 0.3689, 0.8609, 0.7596], ["Zn", "1a", 0, 0, 0], ["Al", "2i", 0.2684, 0.3717, 0.6776]], "relaxed_in": "r²SCAN", "starting_structure": "a calculated one from the Alexandria database"}, "ground_state": {"method": "r²SCAN", "program": "dft", "energy_above_hull_meV_per_atom": 8, "magnetic_order": "none"}, "notes_on_the_results": {"notes": ["The parameters are for atoms at rest. Velocities are for the γ ray of 77.3 keV. The splitting has the sign of eQVzz, for the ground level's tabulated quadrupole moment Q of +547 mb (Stone, IAEA, INDC(NDS)-0833, 2021). A site's number counts its element's sites in the structure's order.", "At Au1 the isomer shift comes out as +1.56 mm/s.", "At Au1 the asymmetry is so near 1 that the quadrupole splitting and Vzz have no sign.", "At Au2 the isomer shift comes out as +1.49 mm/s.", "At Au3 the isomer shift comes out as +1.73 mm/s.", "At Au4 the isomer shift comes out as −0.33 mm/s.", "At Au4, a coarser mesh of k-points changes the quadrupole splitting by 0.04 mm/s.", "By Löwdin's projections in the DFT code, Au1's d orbitals hold 9.70 electrons, and dxy + dx²−y² − (dxz + dyz)/2 − dz² is +0.02, with z along the axis of Vzz; Au2's d orbitals hold 9.69 electrons, and dxy + dx²−y² − (dxz + dyz)/2 − dz² is +0.03, with z along the axis of Vzz; Au3's d orbitals hold 9.69 electrons, and dxy + dx²−y² − (dxz + dyz)/2 − dz² is −0.04, with z along the axis of Vzz. These counts move charge from anions to cations, so they compare only between sites with like neighbours, and to about 0.03 electron. A positive imbalance makes Vzz more positive, but uneven p orbitals, which aren't counted, often outweigh it.", "The isomer shift is against a source in Pt, from the density at the nucleus by a straight line that is fitted to the measured shifts of 12 sites. It misses those by nearly a fifth of their range, so the shift isn't given as a value."]}, "run_times": {"this_property": ["r²SCAN single point with electric field gradients (11 atoms, 1,144 k-points): 82 s on 16 vCPUs (Intel Xeon).", "r²SCAN single point with electric field gradients on a coarser k-mesh as a check (11 atoms, 560 k-points): 16 s on 16 vCPUs (Intel Xeon).", "r²SCAN single point (11 atoms, 560 k-points): 40 s on 16 vCPUs (AMD EPYC).", "Together these used 37 vCPU-minutes."]}}